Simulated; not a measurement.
{"formula": "Y2Sc3Ni2", "space_group": "C2/m", "property": "altermagnetism and spin splitting", "method": {"name": "r²SCAN", "program": "dft", "known_error": "Its classing of a given order agreed with a second analysis for all 137 antiferromagnets in our tests, so it is as sure as the calculated order and structure."}, "notes": ["The remaining notes are on the crystal's structure and ground state.", "r²SCAN can give a metal moments that are too large, or that the real one lacks, and can choose the wrong order."], "caution": "The crystal's structure or ground state is in some doubt; see the notes after the results.", "values": {"is_altermagnet": false, "largest_spin_moment_within_a_sphere_μB": 0.14}, "structure": {"cell": {"a": 11.649, "b": 3.455, "c": 8.559, "beta": 115.63}, "sites": [["Y", "4i", 0.3399, 0, 0.1997], ["Sc", "2a", 0, 0, 0], ["Sc", "4i", 0.1202, 0, 0.4296], ["Ni", "4i", 0.3364, 0, 0.7621]], "relaxed_in": "r²SCAN", "starting_structure": "a calculated one from the Alexandria database"}, "ground_state": {"method": "r²SCAN", "program": "dft", "energy_above_hull_meV_per_atom": 39, "magnetic_order": "antiferromagnetic", "kind_of_order_is_decided_in_this_method": false}, "notes_on_the_results": {"notes": ["In the calculated order, spins are parallel out to 2.81 Å, and opposed in all of the Sc2–Sc2 pairs at 3.23 Å and in none of the Sc1–Sc2 pairs at 3.32 Å. An element's sites are numbered as they come in the structure. The real crystal's pattern can be another.", "It isn't an altermagnet, since a translation takes one spin's atoms to the other's, which makes the two spins' bands the same at every k-point. None of the orders that were searched is one.", "The remaining notes are on the crystal's structure and ground state.", "The magnetic order is undecided, since the lowest states are too close to rank with confidence.", "In its magnetic order, a distortion shifts atoms by up to 0.05 Å, which is averaged out in the structure that is given."]}}